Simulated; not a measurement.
{"material": "amorphous Ga₀.₆Ge₀.₄O₁.₇ on GaN", "family": "amorphous insulators on GaN and silicon carbide", "design": {"channel": "GaN", "host": "Ga", "guest": "Ge", "share": 0.4, "nitrogen": 0}, "what": "one cell of amorphous Ga₀.₆Ge₀.₄O₁.₇", "formula": "Ga26Ge17O73", "method": "Quenched from the melt with the learned potential PET-MAD, which also gave the vibrations, and relaxed with its cell in r²SCAN (our DFT code). The gap with vibrations is from one snapshot, so its difference from the gap at rest is noisy. A gap is at Γ. It passes over one filled level for every 20 anions, and up to as many empty ones that are spread over fewer than ten atoms. The optical permittivity is from r²SCAN in VASP.", "check_against_measurements": {"summary": "Barriers for holes were compared with 18 photoemission values from three groups, mostly of simple oxides on GaN. A change of insulator within one group's values was 0.63 eV off, against 1.03 eV for predicting no change, but among the metal oxides alone it was hardly better than predicting no change. Barriers for electrons failed the same check (1.6 eV off, no better than no change), and oxynitrides, the interface's own dipole and the other properties are unchecked.", "properties": {"barrier for holes": {"bar": "missed, with an error in a change of 0.63 eV, where 0.5 was allowed and predicting no change gives 1.03", "least_change_taken_as_resolved": "0.65 eV"}}, "failed": {"barrier for electrons": "an error in a change of 1.63 eV, against a bar of 0.50 and 1.60 for predicting no change"}}, "known_limit": "Against 12 measured cases on GaN and SiC, ten of this method's conduction edges were within about 0.8 eV, as often high as low. MgO's was about 3 eV too low, and that of an oxide of Al and Ti 1.5 eV too high. So a change in the barrier for electrons between insulators was no better than predicting none.", "caveats": ["By our own rule, a cell is partly crystallised if its cations' strongest Bragg peak is over half a perfect crystal's. Glassy ones have 0.15 to 0.4 of it, and some lie between.", "The hybrid's gaps of these glasses can miss those of real films by about 2 eV either way. Silica's is 9.9 eV against a measured 8.9 (Afanas'ev and Stesmans, 2000), and MgO's barriers on GaN are 2.3 eV for holes and 0.1 for electrons, against a measured 1.2 and 2.8 (Supardan and colleagues, 2019)."], "quench_ps": 14.7, "partly_crystallised": false, "density_g_cm3": 4.156, "optical_permittivity_zz": 2.918, "gap_ev": {"r2scan": 2.907, "hse06": 4.081, "dielectric_dependent_pbe0": 5.78, "dielectric_dependent_pbe0_with_vibrations": 5.556}, "cations": {"Ga": {"anions_around": 4.385, "median_bond_angstrom": 1.89}, "Ge": {"anions_around": 4.118, "median_bond_angstrom": 1.755}}, "largest_force_left_ev_angstrom": 0.033, "structure_from_learned_potential": {"lattice_angstrom": [[11.938, 0.0, 0.0], [0.0, 11.938, 0.0], [0.0, 0.0, 11.938]], "sites_fractional": [["O", 0.6477, 0.0955, 0.0667], ["Ga", 0.1442, 0.3366, 0.624], ["O", 0.7013, 0.8227, 0.8399], ["O", 0.0049, 0.3651, 0.5563], ["Ga", 0.1111, 0.6961, 0.55], ["O", 0.1071, 0.6289, 0.694], ["Ge", 0.0336, 0.6616, 0.1943], ["Ge", 0.9093, 0.1333, 0.9926], ["Ge", 0.8746, 0.714, 0.428], ["O", 0.2423, 0.1793, 0.831], ["O", 0.3422, 0.5484, 0.1161], ["Ga", 0.7506, 0.0465, 0.1789], ["O", 0.9627, 0.4508, 0.3356], ["Ge", 0.7931, 0.3749, 0.9066], ["O", 0.9514, 0.5709, 0.115], ["Ge", 0.0017, 0.3221, 0.2841], ["Ga", 0.655, 0.1433, 0.9225], ["Ga", 0.7642, 0.7017, 0.7594], ["O", 0.9397, 0.2186, 0.3723], ["Ge", 0.2663, 0.479, 0.011], ["O", 0.3969, 0.6662, 0.2797], ["O", 0.5637, 0.6039, 0.4493], ["O", 0.8824, 0.1148, 0.1332], ["O", 0.9799, 0.6269, 0.4979], ["O", 0.4133, 0.0287, 0.0048], ["Ge", 0.9239, 0.0701, 0.3651], ["O", 0.6787, 0.4258, 0.988], ["O", 0.8732, 0.8504, 0.4714], ["Ge", 0.3627, 0.0471, 0.3477], ["O", 0.5287, 0.6807, 0.6981], ["O", 0.8023, 0.8929, 0.1583], ["Ge", 0.5344, 0.7105, 0.3527], ["O", 0.2981, 0.7285, 0.7698], ["O", 0.3347, 0.7852, 0.0498], ["O", 0.5459, 0.2286, 0.8704], ["O", 0.3187, 0.431, 0.3495], ["O", 0.6458, 0.9884, 0.5591], ["Ga", 0.9234, 0.4746, 0.4786], ["Ge", 0.5001, 0.2114, 0.7328], ["O", 0.813, 0.2079, 0.5982], ["O", 0.2257, 0.279, 0.5124], ["Ga", 0.4406, 0.6802, 0.1219], ["Ga", 0.959, 0.2109, 0.5641], ["O", 0.3412, 0.1901, 0.3264], ["Ga", 0.6652, 0.8289, 0.197], ["Ga", 0.3021, 0.9565, 0.0749], ["Ge", 0.689, 0.569, 0.5235], ["O", 0.4647, 0.8583, 0.8427], ["O", 0.9389, 0.7325, 0.2926], ["O", 0.6189, 0.2197, 0.6436], ["O", 0.1906, 0.41, 0.7494], ["Ga", 0.7207, 0.3387, 0.6341], ["O", 0.1423, 0.2903, 0.2801], ["O", 0.9268, 0.4255, 0.936], ["Ga", 0.7289, 0.0859, 0.6537], ["Ga", 0.4886, 0.0031, 0.5801], ["O", 0.0414, 0.7881, 0.1188], ["O", 0.0071, 0.983, 0.2876], ["O", 0.1161, 0.791, 0.8952], ["O", 0.7788, 0.4397, 0.5269], ["Ga", 0.2619, 0.7401, 0.9226], ["Ga", 0.3018, 0.3173, 0.8203], ["O", 0.0875, 0.9973, 0.8019], ["Ga", 0.0466, 0.7585, 0.7614], ["Ga", 0.0716, 0.9337, 0.9427], ["O", 0.7807, 0.379, 0.7657], ["O", 0.1568, 0.9824, 0.054], ["O", 0.0634, 0.8303, 0.6213], ["O", 0.6113, 0.9859, 0.2403], ["O", 0.1383, 0.4365, 0.0644], ["O", 0.5811, 0.696, 0.2062], ["Ge", 0.4273, 0.7847, 0.725], ["O", 0.2368, 0.7113, 0.4753], ["Ga", 0.2389, 0.5639, 0.746], ["Ga", 0.9495, 0.9245, 0.5815], ["O", 0.6028, 0.4745, 0.6177], ["O", 0.8986, 0.7818, 0.7891], ["O", 0.4078, 0.3203, 0.7103], ["O", 0.4463, 0.0815, 0.6986], ["O", 0.7097, 0.0528, 0.8108], ["Ga", 0.2892, 0.5568, 0.2742], ["O", 0.2393, 0.5835, 0.9075], ["Ga", 0.9472, 0.872, 0.2054], ["Ga", 0.6367, 0.964, 0.3991], ["O", 0.9759, 0.0611, 0.5056], ["Ga", 0.3256, 0.8318, 0.4682], ["O", 0.5071, 0.4904, 0.8318], ["Ga", 0.5769, 0.8067, 0.929], ["O", 0.7335, 0.5918, 0.8572], ["O", 0.7571, 0.6684, 0.6113], ["O", 0.491, 0.0456, 0.4283], ["O", 0.0658, 0.2064, 0.6825], ["Ge", 0.1072, 0.1401, 0.8106], ["O", 0.4662, 0.8264, 0.409], ["O", 0.7961, 0.2245, 0.944], ["Ge", 0.9933, 0.4407, 0.0641], ["O", 0.1469, 0.6079, 0.2611], ["O", 0.952, 0.3261, 0.1455], ["O", 0.4011, 0.8728, 0.6098], ["O", 0.5822, 0.8679, 0.0668], ["Ge", 0.4899, 0.534, 0.692], ["O", 0.7789, 0.0526, 0.3423], ["O", 0.6696, 0.8121, 0.3578], ["Ga", 0.5183, 0.0106, 0.1102], ["O", 0.3391, 0.3706, 0.9563], ["O", 0.0259, 0.1905, 0.928], ["Ga", 0.8169, 0.9292, 0.8242], ["O", 0.5422, 0.6556, 0.987], ["O", 0.8546, 0.9845, 0.6829], ["O", 0.3808, 0.9836, 0.2146], ["Ge", 0.2572, 0.3017, 0.3724], ["O", 0.2703, 0.9694, 0.4288], ["O", 0.9104, 0.9857, 0.9438], ["Ge", 0.6131, 0.5407, 0.9188], ["O", 0.3532, 0.5389, 0.6477], ["O", 0.7817, 0.6062, 0.4036]]}, "structure_after_r2scan": {"lattice_angstrom": [[12.037, 0.122, -0.14], [0.122, 11.677, 0.13], [-0.14, 0.13, 11.986]], "sites_fractional": [["O", 0.6466, 0.1108, 0.065], ["Ga", 0.1462, 0.3207, 0.6291], ["O", 0.7065, 0.8178, 0.8434], ["O", 0.0046, 0.3568, 0.563], ["Ga", 0.1121, 0.6966, 0.5559], ["O", 0.1123, 0.6271, 0.6985], ["Ge", 0.0324, 0.679, 0.1785], ["Ge", 0.9119, 0.1286, 0.9966], ["Ge", 0.8845, 0.7162, 0.4212], ["O", 0.2427, 0.1545, 0.8367], ["O", 0.3505, 0.5355, 0.116], ["Ga", 0.7448, 0.0584, 0.1802], ["O", 0.9794, 0.4587, 0.3392], ["Ge", 0.8007, 0.3814, 0.9002], ["O", 0.9532, 0.5837, 0.1042], ["Ge", 0.9974, 0.3249, 0.2826], ["Ga", 0.6636, 0.1516, 0.9197], ["Ga", 0.7707, 0.6986, 0.7613], ["O", 0.9149, 0.2327, 0.3612], ["Ge", 0.2723, 0.4669, 0.0127], ["O", 0.4011, 0.657, 0.2761], ["O", 0.5695, 0.603, 0.4465], ["O", 0.8832, 0.1126, 0.1368], ["O", 0.9846, 0.6259, 0.4985], ["O", 0.4117, 0.0387, 0.9981], ["Ge", 0.9163, 0.0829, 0.3701], ["O", 0.6857, 0.4184, 0.9849], ["O", 0.8759, 0.8541, 0.4658], ["Ge", 0.3638, 0.0503, 0.3404], ["O", 0.5276, 0.6833, 0.6978], ["O", 0.7936, 0.9005, 0.1651], ["Ge", 0.5312, 0.7129, 0.3507], ["O", 0.2984, 0.7333, 0.769], ["O", 0.344, 0.7817, 0.0453], ["O", 0.5478, 0.2315, 0.8662], ["O", 0.282, 0.4373, 0.3542], ["O", 0.6455, 0.9877, 0.5577], ["Ga", 0.9269, 0.4712, 0.479], ["Ge", 0.4992, 0.2083, 0.7311], ["O", 0.8051, 0.2072, 0.596], ["O", 0.2247, 0.2682, 0.5159], ["Ga", 0.4443, 0.6732, 0.1209], ["Ga", 0.9521, 0.2075, 0.5889], ["O", 0.3432, 0.1986, 0.3248], ["Ga", 0.6591, 0.8363, 0.1985], ["Ga", 0.3065, 0.9621, 0.0695], ["Ge", 0.6955, 0.5753, 0.5218], ["O", 0.4687, 0.8614, 0.8403], ["O", 0.9477, 0.7409, 0.2871], ["O", 0.6138, 0.2231, 0.6421], ["O", 0.1916, 0.3983, 0.7522], ["Ga", 0.7159, 0.3423, 0.633], ["O", 0.13, 0.2654, 0.2881], ["O", 0.9333, 0.4329, 0.9297], ["Ga", 0.7235, 0.0849, 0.6545], ["Ga", 0.4892, 0.0008, 0.5746], ["O", 0.0151, 0.8137, 0.1037], ["O", 0.0029, 0.9922, 0.2994], ["O", 0.1189, 0.7677, 0.908], ["O", 0.7821, 0.4423, 0.5256], ["Ga", 0.2703, 0.7328, 0.9209], ["Ga", 0.2992, 0.2961, 0.8283], ["O", 0.0784, 0.973, 0.822], ["Ga", 0.0529, 0.7614, 0.7674], ["Ga", 0.0631, 0.9049, 0.97], ["O", 0.7937, 0.3676, 0.7601], ["O", 0.1619, 0.9808, 0.0527], ["O", 0.0628, 0.8325, 0.6248], ["O", 0.6067, 0.9981, 0.2373], ["O", 0.1416, 0.4457, 0.069], ["O", 0.5793, 0.7003, 0.2058], ["Ge", 0.4253, 0.7887, 0.7252], ["O", 0.2282, 0.7142, 0.4717], ["Ga", 0.2433, 0.5523, 0.7456], ["Ga", 0.945, 0.9252, 0.5816], ["O", 0.6078, 0.477, 0.6204], ["O", 0.9038, 0.7768, 0.7937], ["O", 0.3952, 0.3108, 0.7136], ["O", 0.4537, 0.0741, 0.6971], ["O", 0.7118, 0.0537, 0.8119], ["Ga", 0.2851, 0.5598, 0.2651], ["O", 0.259, 0.5718, 0.9035], ["Ga", 0.9374, 0.8918, 0.2109], ["Ga", 0.6376, 0.9735, 0.3971], ["O", 0.9707, 0.0688, 0.5099], ["Ga", 0.3185, 0.8333, 0.4655], ["O", 0.5082, 0.4868, 0.8313], ["Ga", 0.5814, 0.8085, 0.9288], ["O", 0.7351, 0.5788, 0.8507], ["O", 0.7586, 0.6722, 0.6132], ["O", 0.4907, 0.0477, 0.4245], ["O", 0.0661, 0.1916, 0.6957], ["Ge", 0.107, 0.1175, 0.8256], ["O", 0.4544, 0.8242, 0.4047], ["O", 0.8041, 0.2263, 0.943], ["Ge", 0.9977, 0.449, 0.0589], ["O", 0.1636, 0.6479, 0.2232], ["O", 0.9511, 0.3371, 0.1427], ["O", 0.3971, 0.8741, 0.6049], ["O", 0.5866, 0.8777, 0.0614], ["Ge", 0.4927, 0.5352, 0.691], ["O", 0.773, 0.0587, 0.3444], ["O", 0.6596, 0.8181, 0.3586], ["Ga", 0.5193, 0.0228, 0.1024], ["O", 0.3323, 0.3452, 0.9664], ["O", 0.0299, 0.1821, 0.9356], ["Ga", 0.8203, 0.9267, 0.8276], ["O", 0.5496, 0.6529, 0.9872], ["O", 0.8527, 0.9826, 0.6838], ["O", 0.3832, 0.9907, 0.2083], ["Ge", 0.2453, 0.2962, 0.3751], ["O", 0.2687, 0.9763, 0.4195], ["O", 0.9051, 0.9802, 0.9524], ["Ge", 0.615, 0.5367, 0.9173], ["O", 0.3555, 0.5382, 0.6468], ["O", 0.7859, 0.6143, 0.4014]]}, "run_times": ["r²SCAN and HSE06 on the channel's crystal in our DFT code (4 atoms): 11 s on 16 vCPUs (Intel Xeon).", "melt, quench and vibrations of the glass with PET-MAD, 6 runs (116 atoms): 2,116 to 2,447 s each on 4 vCPUs (AMD EPYC).", "r²SCAN relaxation of the glass in our DFT code, 6 runs (116 atoms): 174 to 456 s each on 16 vCPUs (AMD EPYC, Intel Xeon).", "levels of the glass in our DFT code, once with HSE06 and twice with dielectric-dependent PBE0, 6 runs (116 atoms): 401 to 1,393 s each on 16 vCPUs (AMD EPYC).", "melt and quench of the insulator on the channel with PET-MAD, 10 runs (304 atoms): 1,415 to 4,714 s each on 16 vCPUs (AMD EPYC).", "r²SCAN relaxation of the stack in our DFT code, 10 runs (394 atoms): 307 to 777 s each on 16 vCPUs (AMD EPYC, Intel Xeon)."]}